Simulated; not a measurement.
{"formula": "BaAlSi5O2N7", "space_group": "P1", "property": "electric field gradients and quadrupole couplings", "method": {"name": "r²SCAN", "program": "dft", "known_error": "In our tests on 74 crystals, 83 quadrupole couplings of various elements lay typically 10% from the measured ones, and within 25% four times in five, though small ones can be far off."}, "notes": ["The gradients are for atoms at rest. Vzz is the tensor's principal value of largest size. A coupling is the size of eQVzz/h, for the isotope's tabulated quadrupole moment Q (Stone, IAEA, INDC(NDS)-0833, 2021). A site's number counts its element's sites in the structure's order.", "The remaining notes are on the crystal's structure and ground state.", "The gap in r²SCAN is typically 20 to 30% too narrow, by our tests."], "caution": "Some of these results are doubtful; see the notes after them.", "values": {"sites": {"Ba": {"Vzz_1e21_V_per_m2": -5.65, "asymmetry": 0.05, "isotope": "137Ba", "quadrupole_coupling_size_MHz": 32.3, "highest_NQR_line_MHz": 16.1}, "Al": {"Vzz_1e21_V_per_m2": 0.57, "asymmetry": 0.86, "Vzz_axis": "at 48° to its shortest bond (to O)", "isotope": "27Al", "quadrupole_coupling_size_MHz": 2.01, "highest_NQR_line_MHz": 0.544}, "Si1": {"Vzz_1e21_V_per_m2": 2.57, "asymmetry": 0.68}, "Si2": {"Vzz_1e21_V_per_m2": 0.56, "asymmetry": 0.77}, "Si3": {"Vzz_1e21_V_per_m2": -3.26, "asymmetry": 0.98}, "Si4": {"Vzz_1e21_V_per_m2": -3.73, "asymmetry": 0.36}, "Si5": {"Vzz_1e21_V_per_m2": 2.28, "asymmetry": 0.89}, "O1": {"Vzz_1e21_V_per_m2": 5.59, "asymmetry": 0.12, "isotope": "17O", "quadrupole_coupling_size_MHz": 3.46, "highest_NQR_line_MHz": 1.04}, "O2": {"Vzz_1e21_V_per_m2": 7.89, "asymmetry": 0.5, "isotope": "17O", "quadrupole_coupling_size_MHz": 4.89, "highest_NQR_line_MHz": 1.4}, "N1": {"Vzz_1e21_V_per_m2": -3.62, "asymmetry": 0.15, "isotope": "14N", "quadrupole_coupling_size_MHz": 1.79, "highest_NQR_line_MHz": 1.41}, "N2": {"Vzz_1e21_V_per_m2": -2.31, "asymmetry": 0.92, "isotope": "14N", "quadrupole_coupling_size_MHz": 1.14, "highest_NQR_line_MHz": 1.12}, "N3": {"Vzz_1e21_V_per_m2": -3.66, "asymmetry": 0.23, "isotope": "14N", "quadrupole_coupling_size_MHz": 1.81, "highest_NQR_line_MHz": 1.46}, "N4": {"Vzz_1e21_V_per_m2": 2.07, "asymmetry": 0.71, "isotope": "14N", "quadrupole_coupling_size_MHz": 1.02, "highest_NQR_line_MHz": 0.951}, "N5": {"Vzz_1e21_V_per_m2": -2.26, "asymmetry": 0.77, "isotope": "14N", "quadrupole_coupling_size_MHz": 1.12, "highest_NQR_line_MHz": 1.05}, "N6": {"Vzz_1e21_V_per_m2": -2.26, "asymmetry": 0.84, "isotope": "14N", "quadrupole_coupling_size_MHz": 1.12, "highest_NQR_line_MHz": 1.07}, "N7": {"Vzz_1e21_V_per_m2": -3.77, "asymmetry": 0.39, "isotope": "14N", "quadrupole_coupling_size_MHz": 1.86, "highest_NQR_line_MHz": 1.58}}}, "structure": {"cell": {"a": 4.897, "b": 6.78, "c": 6.821, "alpha": 74.51, "beta": 69.67, "gamma": 69.05}, "sites": [["Ba", "1a", 0, 0, 0], ["Al", "1a", 0.6222, 0.5063, 0.1564], ["Si", "1a", 0.1222, 0.3089, 0.3432], ["Si", "1a", 0.2879, 0.8325, 0.4861], ["Si", "1a", 0.3041, 0.4394, 0.8636], ["Si", "1a", 0.6166, 0.1175, 0.5443], ["Si", "1a", 0.792, 0.632, 0.6676], ["O", "1a", 0.4166, 0.7503, 0.2563], ["O", "1a", 0.8739, 0.4753, 0.4996], ["N", "1a", 0.0155, 0.0753, 0.4591], ["N", "1a", 0.0393, 0.4202, 0.1075], ["N", "1a", 0.115, 0.6594, 0.6928], ["N", "1a", 0.4388, 0.1998, 0.7807], ["N", "1a", 0.4883, 0.2759, 0.3293], ["N", "1a", 0.5721, 0.5298, 0.8965], ["N", "1a", 0.5716, 0.8688, 0.5577]], "relaxed_in": "r²SCAN", "starting_structure": "a calculated one from the Materials Project"}, "ground_state": {"method": "r²SCAN", "program": "dft", "energy_above_hull_meV_per_atom": 0, "magnetic_order": "none"}, "notes_on_the_results": {"notes": ["By Löwdin's projections, Al's p orbital along the axis of Vzz holds 0.44 electrons, and the two across it 0.43 each on average. These counts move charge from anions to cations, so they compare only between sites with like neighbours, and to about 0.03 electron. In our tests an imbalance of under 0.2 electron followed the gradient poorly.", "Where the asymmetry is near 1, Vzz's sign and axis say little."]}, "run_times": {"this_property": ["r²SCAN single point with electric field gradients (16 atoms, 240 k-points): 15 s on 16 vCPUs (AMD EPYC).", "r²SCAN single point (16 atoms, 240 k-points): 17 s on 16 vCPUs (AMD EPYC).", "Together these used 8.5 vCPU-minutes."]}}